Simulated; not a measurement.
{"material": "amorphous SiO₂/largely crystalline HfO₂ with an oxide layer of Tm, at 3.6×10¹⁴ cations/cm²", "family": "thinner and thicker dipole layers between amorphous silica and largely crystalline hafnia", "design": {"dopant": "Tm", "codopant": null, "share": 50, "cations": 4}, "added_cations_1e14_per_cm2": {"Tm": 3.63}, "method": "Learned potentials made this structure. NEP89 quenched the two films, and PET-MAD relaxed them, and then, with every mass set to 25 u, melted the middle of the stack at 5000 K, held it at 3200 K for 4.5 ps, cooled it to 1400 K in 9 ps and then to 100 K, and relaxed it. r²SCAN in our DFT code at 500 eV (PAW, Γ point, dipole correction) then relaxed it for up to 12 steps, towards 0.12 eV/Å. Atoms tagged 0 stayed where the potentials put them, and those tagged 2 moved as one body. The undoped stacks' and crystalline oxides' values were calculated beforehand in our DFT code, with the same PAW files. A threshold shift is the vacuum step of a blank, which is the same stack with a layer of HfO₂, less this stack's. The learned potential is poor for open 4f shells, so it melted Lu in place of Tm, and only the DFT relaxation tells the two apart. There Tm is trivalent, with its 4f electrons held in the core, so their levels are left out of the gap. The blank's layer has as many cations as this one. What HSE06 adds to the blank is taken from a blank with eight. No cell was tested for whether bonds still join the silica to the hafnia.", "check_against_measurements": "At this dose the method failed its check. With La, Al and Y, mean shifts from the blank were 0.165 V off, where predicting no shift gives 0.166, though the three came out in the measured order. From the stack with no layer, which wasn't the check's zero, they were 0.05 V off. The measured values were interpolated or scaled from other doses, and the other elements and quantities are unchecked at this one. No measured shift was compared for Tm.", "limits": "There is no silicon channel, gate metal or fixed charge, and the layer was put at the interface by hand. The potentials have no explicit long-range electrostatics. PET-MAD's energies favour large dipoles more than r²SCAN's do, so it probably exaggerates differences between layers. The slab's free faces can set its gap. The melt's height is fixed by an assumed volume for each oxide, which the added thickness mostly repeats.", "note": "This is one small glass. Its step scatters from glass to glass by 0.6 to 1.2 V, depending on the layer, so only the mean of many is a prediction. A state's shares are as our DFT code divides it among the atoms, and another division would give other shares.", "caution": "Some of these results are doubtful; see the notes after them.", "zero_of_the_shifts": "The blank only adds HfO₂ to HfO₂, which should shift nothing, yet its vacuum step lies 0.21 ± 0.05 V from that of the stack with no layer, for an unknown cause. So the zero of these shifts is unsure by about that much, and those from the blank were mostly more negative than the measured ones. This layer's mean shift is negative from the blank and positive from the stack with no layer, so the calculation doesn't show which way it moves a threshold.", "threshold_shift_of_all_cells_V": {"mean": -0.012, "standard_error": 0.068, "cells": 128, "mean_from_the_stack_with_no_layer": 0.201}, "r2SCAN": {"vacuum_step_hafnia_less_silica_eV": -1.187, "slab_gap_eV": 4.011, "highest_filled_state_shares": {"O": 0.95, "Si": 0.0, "Hf": 0.05, "Tm": 0.01}, "lowest_empty_state_shares": {"O": 0.4, "Si": 0.0, "Hf": 0.6, "Tm": 0.0}, "threshold_shift_V": -0.515, "largest_force_left_eV_per_angstrom": 0.119, "dopants": {"Tm": {"effective_coordination_number": 4.87, "oxygen_bond_angstrom": 2.188, "share_of_its_oxygens_on_Si": 0.25, "share_of_its_oxygens_on_Hf": 0.81}}, "Si_O_Si_bridges": 44, "oxygens_on_one_Si": 8, "O_O_bonds": 0}, "structure_from_the_learned_potentials": {"cell_angstrom": [10.5, 10.5, 28.0], "elements": "O Si Si O O Si Si O O Si O O Si O O O O O Si O O O O O O O O O Si O O Si O O O Si Si O O O Si O O O Si O O Si O O Si Si Si O Si O O O O Si O O Si Si Si O Si Si O O O O O O Hf O Hf Hf O O O O Hf Hf O Hf O O O O O O Hf Hf O O Hf Hf O O Hf O O Hf Hf O O O O Hf Hf O O Hf O O Hf O O O O O Hf O O Hf O Hf O Hf O O O O Hf O O O Hf O O O O Hf O Tm Tm O O O O Tm Tm O", "tags": "0111010000010110100011110101010100000000111101111010001110010101110110011122112221212211122212112211221222211112112111221212121112222212112211211111111111", "positions_angstrom": [[0.079, 10.281, 7.838], [9.871, 2.598, 10.452], [5.14, 4.942, 10.793], [0.688, 3.447, 9.948], [1.404, 2.57, 7.634], [6.976, 3.09, 9.277], [5.028, 10.358, 7.202], [2.867, 2.865, 5.524], [10.083, 4.404, 7.858], [9.795, 4.608, 6.246], [2.537, 8.238, 8.606], [8.5, 3.14, 9.777], [1.362, 2.436, 6.013], [8.83, 9.801, 12.421], [6.114, 1.865, 9.883], [9.0, 10.304, 5.679], [7.631, 7.724, 11.599], [5.268, 10.115, 8.781], [1.043, 3.939, 8.434], [8.203, 4.44, 5.895], [8.702, 9.312, 9.709], [5.485, 6.308, 11.552], [2.118, 10.108, 12.189], [0.77, 8.685, 10.487], [4.459, 1.349, 6.899], [0.363, 8.472, 13.24], [0.972, 0.906, 5.622], [4.318, 0.51, 11.285], [0.024, 10.211, 6.201], [4.756, 3.791, 11.862], [4.045, 9.175, 6.669], [3.363, 0.564, 12.611], [6.815, 3.069, 7.678], [0.403, 8.743, 5.679], [2.076, 5.134, 8.039], [9.358, 0.05, 8.89], [3.682, 5.298, 8.261], [0.218, 3.483, 5.486], [10.279, 6.094, 5.796], [7.656, 1.917, 5.559], [6.68, 6.808, 12.506], [10.486, 5.753, 12.542], [9.728, 2.788, 12.042], [2.931, 2.128, 12.833], [0.621, 7.326, 6.419], [3.898, 5.316, 9.842], [3.913, 4.141, 14.33], [5.533, 0.396, 10.215], [6.618, 10.06, 11.051], [2.228, 7.192, 6.209], [9.497, 9.248, 13.799], [4.264, 2.882, 6.37], [7.805, 0.562, 6.424], [8.265, 0.832, 7.969], [1.411, 8.69, 11.998], [3.814, 0.027, 14.086], [6.364, 4.464, 9.876], [6.435, 10.212, 6.42], [4.238, 3.925, 7.627], [1.412, 5.9, 11.748], [4.31, 6.599, 7.508], [1.166, 6.2, 10.149], [3.308, 7.849, 7.218], [3.45, 3.674, 12.838], [1.165, 7.62, 9.304], [9.962, 1.044, 10.019], [7.058, 3.302, 6.107], [7.982, 9.239, 11.173], [2.235, 7.29, 12.152], [5.545, 3.432, 5.491], [0.199, 7.421, 8.004], [2.319, 4.638, 12.184], [9.437, 7.162, 18.918], [6.764, 3.506, 18.066], [4.328, 3.899, 20.988], [0.446, 3.901, 22.463], [5.816, 9.162, 18.302], [2.732, 8.874, 18.381], [5.743, 5.654, 20.506], [3.214, 5.648, 20.7], [2.888, 0.397, 22.511], [9.938, 10.482, 14.692], [6.992, 2.148, 22.089], [0.352, 5.894, 18.344], [8.465, 5.649, 20.701], [6.992, 9.147, 22.089], [4.098, 9.37, 16.799], [1.556, 9.951, 17.132], [8.936, 7.968, 14.652], [8.137, 7.397, 22.513], [5.697, 3.902, 22.461], [5.741, 2.151, 20.503], [8.227, 2.168, 18.407], [1.743, 9.146, 22.09], [7.263, 3.301, 14.313], [6.65, 8.732, 16.536], [1.742, 5.647, 22.091], [4.329, 7.399, 20.99], [0.953, 1.886, 16.424], [1.578, 4.377, 17.666], [1.742, 2.148, 22.089], [0.447, 0.401, 22.462], [9.954, 1.036, 18.633], [9.58, 3.898, 20.989], [9.579, 7.4, 20.989], [0.446, 7.403, 22.465], [0.492, 2.152, 20.505], [9.984, 4.551, 14.757], [9.092, 9.294, 17.335], [0.024, 6.496, 14.603], [5.942, 5.482, 18.222], [3.215, 9.148, 20.701], [7.534, 5.535, 13.047], [8.922, 4.084, 13.28], [8.138, 0.397, 22.511], [9.729, 3.773, 18.817], [6.885, 1.658, 15.389], [4.489, 4.01, 18.915], [2.887, 7.395, 22.513], [3.214, 2.15, 20.7], [7.26, 5.733, 16.574], [8.464, 9.149, 20.701], [5.022, 2.12, 18.355], [2.888, 3.898, 22.514], [1.805, 7.197, 18.229], [9.578, 0.399, 20.988], [6.767, 0.741, 18.379], [8.318, 7.517, 17.143], [10.017, 6.425, 16.579], [4.328, 0.399, 20.988], [5.696, 0.403, 22.461], [0.493, 5.653, 20.506], [8.464, 2.15, 20.699], [5.696, 7.402, 22.464], [10.169, 0.208, 16.661], [0.493, 9.152, 20.505], [1.88, 6.46, 15.045], [6.849, 7.328, 18.6], [6.993, 5.647, 22.09], [5.743, 9.152, 20.506], [4.368, 7.709, 18.855], [4.312, 0.149, 18.944], [8.138, 3.897, 22.513], [1.081, 2.544, 18.281], [5.938, 7.273, 13.884], [2.836, 4.986, 16.044], [2.972, 0.779, 16.128], [4.728, 5.587, 16.611], [8.557, 1.7, 16.486], [5.097, 1.802, 16.308], [6.698, 0.092, 14.368], [6.095, 5.208, 14.932], [5.376, 9.094, 14.921], [2.997, 2.021, 17.912]]}, "structure_after_r2SCAN": {"cell_angstrom": [10.5, 10.5, 28.0], "elements": "O Si Si O O Si Si O O Si O O Si O O O O O Si O O O O O O O O O Si O O Si O O O Si Si O O O Si O O O Si O O Si O O Si Si Si O Si O O O O Si O O Si Si Si O Si Si O O O O O O Hf O Hf Hf O O O O Hf Hf O Hf O O O O O O Hf Hf O O Hf Hf O O Hf O O Hf Hf O O O O Hf Hf O O Hf O O Hf O O O O O Hf O O Hf O Hf O Hf O O O O Hf O O O Hf O O O O Hf O Tm Tm O O O O Tm Tm O", "tags": "0111010000010110100011110101010100000000111101111010001110010101110110011122112221212211122212112211221222211112112111221212121112222212112211211111111111", "positions_angstrom": [[0.079, 10.281, 7.838], [9.912, 2.612, 10.465], [5.214, 5.02, 10.746], [0.731, 3.45, 9.948], [1.404, 2.57, 7.634], [7.044, 3.098, 9.269], [5.028, 10.358, 7.202], [2.867, 2.865, 5.524], [10.083, 4.404, 7.858], [9.795, 4.608, 6.246], [2.537, 8.238, 8.606], [8.561, 3.182, 9.77], [1.362, 2.436, 6.013], [8.827, 10.005, 12.361], [6.27, 1.826, 9.886], [9.0, 10.304, 5.679], [7.837, 7.776, 11.58], [5.268, 10.115, 8.781], [1.043, 3.939, 8.434], [8.203, 4.44, 5.895], [8.665, 9.34, 9.685], [5.63, 6.416, 11.412], [2.137, 10.288, 12.075], [0.76, 8.788, 10.407], [4.459, 1.349, 6.899], [0.4, 8.67, 13.114], [0.972, 0.906, 5.622], [4.315, 0.689, 11.164], [0.024, 10.211, 6.201], [4.833, 3.919, 11.865], [4.045, 9.175, 6.669], [3.388, 0.738, 12.494], [6.815, 3.069, 7.678], [0.403, 8.743, 5.679], [2.076, 5.134, 8.039], [9.358, 0.05, 8.89], [3.682, 5.298, 8.261], [0.218, 3.483, 5.486], [10.279, 6.094, 5.796], [7.656, 1.917, 5.559], [6.805, 6.885, 12.406], [10.555, 5.908, 12.474], [9.804, 2.84, 12.05], [2.962, 2.292, 12.81], [0.621, 7.326, 6.419], [3.933, 5.352, 9.834], [3.961, 4.293, 14.304], [5.572, 0.412, 10.189], [6.535, 9.973, 11.079], [2.228, 7.192, 6.209], [9.606, 9.54, 13.711], [4.264, 2.882, 6.37], [7.805, 0.562, 6.424], [8.265, 0.832, 7.969], [1.459, 8.856, 11.884], [3.936, 0.207, 13.921], [6.396, 4.466, 9.828], [6.435, 10.212, 6.42], [4.238, 3.925, 7.627], [1.489, 6.048, 11.713], [4.31, 6.599, 7.508], [1.202, 6.265, 10.121], [3.308, 7.849, 7.218], [3.515, 3.833, 12.82], [1.161, 7.667, 9.284], [9.962, 1.056, 10.016], [7.058, 3.302, 6.107], [7.998, 9.315, 11.166], [2.297, 7.468, 12.046], [5.545, 3.432, 5.491], [0.199, 7.421, 8.004], [2.397, 4.797, 12.156], [9.837, 7.81, 18.698], [7.041, 4.088, 17.796], [4.701, 4.498, 20.756], [0.819, 4.501, 22.23], [6.139, 9.709, 18.069], [3.045, 9.416, 18.137], [6.116, 6.253, 20.273], [3.586, 6.248, 20.468], [3.261, 0.997, 22.278], [10.16, 10.799, 14.51], [7.364, 2.747, 21.856], [0.694, 6.471, 18.148], [8.838, 6.248, 20.468], [7.365, 9.747, 21.856], [4.378, 9.902, 16.605], [1.844, 10.499, 16.945], [9.052, 8.304, 14.629], [8.51, 7.997, 22.28], [6.07, 4.501, 22.228], [6.114, 2.751, 20.271], [8.6, 2.855, 18.129], [2.116, 9.746, 21.858], [7.46, 3.486, 14.356], [6.868, 9.154, 16.317], [2.115, 6.247, 21.859], [4.702, 7.998, 20.757], [1.28, 2.406, 16.204], [1.886, 4.891, 17.596], [2.115, 2.747, 21.856], [0.819, 1.001, 22.23], [10.248, 1.573, 18.448], [9.952, 4.498, 20.756], [9.951, 8.0, 20.756], [0.819, 8.003, 22.232], [0.864, 2.752, 20.273], [10.056, 4.842, 14.738], [9.245, 9.9, 17.092], [0.127, 6.759, 14.462], [6.193, 6.115, 18.022], [3.588, 9.747, 20.468], [7.642, 5.609, 12.956], [9.063, 4.207, 13.272], [8.511, 0.997, 22.279], [10.016, 4.348, 18.587], [7.13, 1.854, 15.484], [4.792, 4.601, 18.689], [3.26, 7.995, 22.281], [3.587, 2.75, 20.467], [7.514, 6.27, 16.424], [8.837, 9.749, 20.468], [5.307, 2.706, 18.105], [3.261, 4.497, 22.282], [2.181, 7.717, 17.858], [9.951, 0.999, 20.755], [7.05, 1.377, 17.795], [8.622, 8.046, 16.94], [10.249, 6.836, 16.436], [4.7, 0.999, 20.755], [6.069, 1.002, 22.229], [0.866, 6.253, 20.274], [8.837, 2.749, 20.466], [6.068, 8.001, 22.232], [10.455, 0.728, 16.451], [0.866, 9.751, 20.272], [1.995, 6.716, 14.798], [7.202, 7.917, 18.443], [7.366, 6.247, 21.858], [6.116, 9.751, 20.273], [4.71, 8.248, 18.628], [4.706, 0.74, 18.722], [8.511, 4.497, 22.281], [1.402, 3.042, 18.087], [6.097, 7.424, 13.762], [3.076, 5.408, 15.922], [3.253, 1.344, 15.862], [4.971, 6.113, 16.401], [8.997, 2.285, 16.268], [5.271, 2.388, 16.07], [6.815, 0.441, 14.284], [6.379, 5.409, 14.9], [5.544, 9.347, 14.724], [3.286, 2.541, 17.72]]}, "notes_on_the_results": {"known_limit": "Where our DFT code holds a lanthanide's 4f shell in the core, it uses pslibrary's PAW files with an added f projector. That projector was set by agreement with VASP, so a repeat in VASP isn't wholly independent. "}, "run_times": ["melt and quench of 2 cells with the learned potential PET-MAD, 64 runs (154 atoms): 1,906 to 5,126 s each on 4 vCPUs (AMD EPYC, Intel Xeon).", "r²SCAN relaxation in our DFT code, 128 runs (154 atoms): 114 to 823 s each on 16 vCPUs (AMD EPYC, Intel Xeon).", "HSE06 single point in our DFT code, 4 runs (154 atoms): 477 to 564 s each on 16 vCPUs (AMD EPYC)."]}